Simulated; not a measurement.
{"molecule": "Ti(MeCp)H3", "what": "How trihydrido(methylcyclopentadienyl)titanium ionises, takes up an electron and breaks into ions, in the gas", "formula": "C6H10Ti", "ligands": {"MeCp": "methylcyclopentadienyl"}, "about": "Each species is calculated as one molecule in vacuum, in its lowest form found. Molecules are chosen to fill series, and some have never been made.", "series": ["The ions of TiH3X, in the gas", "The ions of Ti(MeCp)X3, in the gas", "Ions by the loss of X from TiH3X, in the gas", "Ions by the loss of MeCp from Ti(MeCp)X3, in the gas", "Ions by the loss of H from TiH3X, in the gas", "Ions by the loss of X from Ti(MeCp)X3, in the gas"], "method": {"program": "PySCF 2.15.1, with density fitting. Our own code converges most of its orbitals, by direct minimisation, moves the atoms, and does some of its sums in a faster order.", "structures": "Relaxed in ωB97X-D3(BJ) and def2-TZVP (def2-SVP on C and H past 12 atoms), with core potentials beyond Kr, and with diffuse s and p functions for an anion. Differences of its forces gave the harmonic vibrations. Hirshfeld's charges and spins rest on spherical, spin-restricted Hartree–Fock atoms in their ground configurations, with fractional fillings.", "search": "A neutral's shapes, conformers and spins were searched with the learned potential OrbMol-v2, and then with DFT. Each ion was relaxed in its likely spins, first in def2-SVP, from the neutral's structure, from forms that the potential proposed and, with up to 8 atoms, from stretched and bent ones. It's the lowest form that any start reached, even if its bonds changed. Other isomers weren't searched for, and may lie lower.", "energies": "Differences of single points on those structures, with all electrons and scalar relativity (X2C), in x2c-TZVPPall with diffuse s, p and d functions (on H, x2c-TZVPall with a diffuse s). Each electronic state is the lowest found in ωB97X-D3(BJ), and the other methods start from it. Open shells are unrestricted, and so is a singlet where that was found to lower it. The main method is ωB97M-V, whose VV10 term is added after convergence, and B2GP-PLYP is a double hybrid. Each species has the spin that is lowest in ωB97M-V, unless all three other functionals put another lower. PBE0, and r²SCAN more so, tend to spread a hole or an extra electron too widely, which makes such ions too stable. An anion counts only if it holds its electron, in ωB97M-V and at its own structure, since the energy of one that doesn't depends on the basis.", "CCSD(T)": "On BHandHLYP's determinant of the same state, in x2c-QZVPPall with diffuse s to f functions (on H, x2c-TZVPPall with diffuse s and p). The empty orbitals are cut to the natural ones with fillings over about 10⁻⁴, and MP2 adds the rest. The valence is correlated, with the outer core of groups 1 to 12 and the filled d shell of groups 13 and 14. It isn't extrapolated to a complete basis.", "shared_terms": "Every method's value includes the same spin–orbit shift, from two-component X2C with Boettger's screening, in a split-valence basis, with 30% exact and 70% non-collinear Slater exchange, whose spin part is scaled where a transition metal's spin would otherwise change. In tests that scaling itself lowered a state by up to 0.14 eV (2% of an ionisation energy), and which states had it isn't recorded. The shift can also miss much of a degenerate level's lowering, which matters most in small radicals of heavy metals. Adiabatic values and thresholds are for 0 K, with the same unscaled zero-point energies. Vertical ones have none. An affinity is positive where the anion lies below the neutral.", "neutrals_whose_search_was_refined_in_PBE0-D3(BJ)_in_dft": ["Ti(MeCp)H3", "TiH3", "MeCp", "Ti(MeCp)H2"]}, "checks_against_measurements": ["On 24 measured vertical ionisation energies of transition metals' compounds (d⁰ and d¹⁰ halides and oxides, metallocenes and two carbonyls), ωB97M-V is off by a mean of 0.22 eV (2.3%), which passes the limit of 5% that was set beforehand, as do its trends. It had no case like this one, so this counts as unchecked.", "On 23 measured adiabatic ionisation energies of transition metals' compounds (small oxides, carbonyls, Cp compounds and three monofluorides), ωB97M-V is off by a mean of 0.22 eV (2.9%), which passes the limit of 5% that was set beforehand, as do its trends. It had no case like this one, so this counts as unchecked.", "On 36 measured adiabatic electron affinities of transition metals' compounds (mostly oxides and carbonyls, with only two halides), ωB97M-V is off by a mean of 0.20 eV (9.8%), which passes the limit of 12% that was set beforehand, as do its trends. It had no case like this one, so this counts as unchecked.", "On 14 measured vertical detachment energies (two thirds of them of metal halides' closed-shell anions), ωB97M-V is off by a mean of 0.13 eV (2.7%), but that is too few to judge. It gave no value for 1 more. Its mean signed error is -2.0%, and its largest is 0.22 eV. Its differences between related molecules are 17% off, and 5 of the 5 that are clearly not zero have the right sign. The other methods' mean errors are PBE0-D3(BJ) 11.1% on 14, r²SCAN-D4 15.0% on 14, B2GP-PLYP-D3(BJ) 5.4% on 14, CCSD(T) 1.2% on 14.", "On 16 measured thresholds of dissociative ionisation (of halomethanes, three hydrides and three carbonyls), ωB97M-V is off by a mean of 0.25 eV (2.1%), which passes the limit of 3% that was set beforehand, as do its trends. It had no case like this one, so this counts as unchecked.", "Vertical affinities and the other thresholds have no check of their own."], "check_of_the_search": "120 of these molecules, of up to 25 atoms, were drawn at random and calculated again from other starts, with twice the search. Of 63 main-group ones, 59 kept their ionisation energies and adiabatic affinity within 0.05 eV (about 0.5% of an ionisation energy), and in 1 a value changed by over 0.2 eV or only one search found the ion. Of 57 with a transition metal, 54 kept their ionisation energies and adiabatic affinity within 0.05 eV (about 0.5% of an ionisation energy), and in none a value changed by over 0.2 eV or only one search found the ion.", "check_in_a_second_code": "Psi4 1.11 repeated ωB97M-V's single points for 56 small molecules drawn at random, from its own first guess and with no search for the electronic state. Of 99 adiabatic ionisation energies and affinities, 88 agree within 0.02 eV (about 0.2% of an ionisation energy, or 1% of an affinity), and 9 differ by over 0.1 eV. In 8 of those Psi4's total energies are the higher, as they would be if it stopped in a higher state. The median difference is 0.3 meV. ", "doubts": ["Some of these results are doubtful; see the notes after them."], "ionisation": {"vertical_ionisation_energy": {"eV": {"ωB97M-V": 9.33, "PBE0-D3(BJ)": 9.26, "r²SCAN-D4": 9.18, "B2GP-PLYP-D3(BJ)": 9.43, "CCSD(T)": 9.47}, "agreement": "They agree on its sign, and span 0.29 eV (3% of ωB97M-V's).", "of_which_eV": {"spin–orbit": 0.0}}, "adiabatic_ionisation_energy": {"the_ion_is": "rearranged", "eV": {"ωB97M-V": 7.59, "PBE0-D3(BJ)": 7.53, "r²SCAN-D4": 7.65, "B2GP-PLYP-D3(BJ)": 7.85, "CCSD(T)": 7.89}, "agreement": "They agree on its sign, and span 0.36 eV (5% of ωB97M-V's).", "of_which_eV": {"zero-point": 0.1, "spin–orbit": 0.0}}, "the_ion's_relaxation_from_the_neutral's_structure_in_ωB97M-V_eV": -1.84, "the_orbital_that_is_emptied_in_ωB97M-V": {"percent_on": {"C 2p": 76, "Ti 3d": 17, "H 1s": 5}, "rms_radius_Å": 1.8, "without_that_electron_it_is_a": "doublet"}, "notes": ["Ti(MeCp)H3⁺ has 1 new C–H contact at a bonding distance (1.13 Å).", "A spectrum is unlikely to show the adiabatic value, since that form is so unlike the neutral, and a barrier may lie between them."]}, "attachment": {"vertical_electron_affinity": {"eV": {"ωB97M-V": 0.73, "PBE0-D3(BJ)": 0.66, "r²SCAN-D4": 0.6, "B2GP-PLYP-D3(BJ)": 0.47, "CCSD(T)": 0.62}, "agreement": "They agree on its sign, and span 0.26 eV (36% of ωB97M-V's).", "of_which_eV": {"spin–orbit": 0.0}}, "adiabatic_electron_affinity": {"eV": {"ωB97M-V": 1.21, "PBE0-D3(BJ)": 1.1, "r²SCAN-D4": 1.02, "B2GP-PLYP-D3(BJ)": 0.92, "CCSD(T)": 1.02}, "agreement": "They agree on its sign, and span 0.29 eV (24% of ωB97M-V's).", "of_which_eV": {"zero-point": 0.12, "spin–orbit": 0.0}}, "anion's_vertical_detachment_energy": {"eV": {"ωB97M-V": 1.48, "PBE0-D3(BJ)": 1.38, "r²SCAN-D4": 1.29, "B2GP-PLYP-D3(BJ)": 1.19, "CCSD(T)": 1.29}, "agreement": "They agree on its sign, and span 0.29 eV (20% of ωB97M-V's).", "of_which_eV": {"spin–orbit": 0.0}}, "the_ion's_relaxation_from_the_neutral's_structure_in_ωB97M-V_eV": -0.36, "the_extra_electron's_orbital_in_the_relaxed_anion_in_ωB97M-V": {"percent_on": {"Ti 3d": 89, "C 2p": 6}, "rms_radius_Å": 1.2, "without_that_electron_it_is_a": "singlet"}}, "breaking": {"a_threshold_is": "The least energy that an electron has to bring, for two parts at rest in their lowest forms. An ion can appear later than that, since no barrier or rate of breaking is calculated, and attachment happens only at the molecule's resonances, which aren't calculated either. A negative threshold means that the step gives out energy. To break a bond into neutrals or an ion pair, an electron usually has to excite the molecule first, which can take several eV more than the energy given. Only the breaks that are listed were calculated, and another, such as one within a ligand or the loss of H2 or HX, may need less.", "breaks": [{"parts": [{"species": "TiH3", "name": "titanium trihydride", "spins": {"TiH3": "doublet", "TiH3⁺": "triplet", "TiH3⁻": "triplet"}, "in_ωB97M-V_eV": {"adiabatic ionisation energy, to TiH3⁺ (rearranged)": 7.07, "adiabatic electron affinity": 1.21}, "notes": ["TiH3⁺ has 1 new H–H contact at a bonding distance (0.77 Å).", "In the search's def2-SVP, the lowest form with the neutral's bonds is a triplet 3.1 eV higher, which may not be a minimum."]}, {"species": "MeCp", "name": "methylcyclopentadienyl radical", "spins": {"MeCp": "doublet", "MeCp⁺": "triplet", "MeCp⁻": "singlet"}, "in_ωB97M-V_eV": {"adiabatic ionisation energy": 8.0, "adiabatic electron affinity": 1.6}}], "thresholds": [{"bond dissociation energy at 0 K": "Ti(MeCp)H3 → TiH3 + MeCp", "eV": {"ωB97M-V": 3.79, "PBE0-D3(BJ)": 3.86, "r²SCAN-D4": 3.95, "B2GP-PLYP-D3(BJ)": 4.17, "CCSD(T)": 4.29}, "agreement": "They agree on its sign, and span 0.50 eV (13% of ωB97M-V's).", "of_which_eV": {"zero-point": -0.24, "spin–orbit": 0.0}}, {"dissociative ionisation": "e⁻ + Ti(MeCp)H3 → TiH3⁺ (rearranged) + MeCp + 2 e⁻", "eV": {"ωB97M-V": 10.85, "PBE0-D3(BJ)": 10.9, "r²SCAN-D4": 11.15, "B2GP-PLYP-D3(BJ)": 11.18, "CCSD(T)": 11.53}, "agreement": "They agree on its sign, and span 0.68 eV (6% of ωB97M-V's).", "of_which_eV": {"zero-point": -0.13, "spin–orbit": 0.0}, "dissociation_energy_of_Ti(MeCp)H3⁺_into_these_in_ωB97M-V_eV": 3.27}, {"dissociative ionisation": "e⁻ + Ti(MeCp)H3 → TiH3 + MeCp⁺ + 2 e⁻", "eV": {"ωB97M-V": 11.79, "PBE0-D3(BJ)": 11.76, "r²SCAN-D4": 11.8, "B2GP-PLYP-D3(BJ)": 12.05, "CCSD(T)": 12.37}, "agreement": "They agree on its sign, and span 0.61 eV (5% of ωB97M-V's).", "of_which_eV": {"zero-point": -0.21, "spin–orbit": 0.0}, "dissociation_energy_of_Ti(MeCp)H3⁺_into_these_in_ωB97M-V_eV": 4.2}, {"dissociative attachment": "e⁻ + Ti(MeCp)H3 → TiH3⁻ + MeCp", "eV": {"ωB97M-V": 2.58, "PBE0-D3(BJ)": 2.67, "r²SCAN-D4": 2.81, "B2GP-PLYP-D3(BJ)": 3.08, "CCSD(T)": 3.18}, "agreement": "They agree on its sign, and span 0.60 eV (23% of ωB97M-V's).", "of_which_eV": {"zero-point": -0.33, "spin–orbit": 0.0}, "dissociation_energy_of_Ti(MeCp)H3⁻_into_these_in_ωB97M-V_eV": 3.78}, {"dissociative attachment": "e⁻ + Ti(MeCp)H3 → TiH3 + MeCp⁻", "eV": {"ωB97M-V": 2.18, "PBE0-D3(BJ)": 2.31, "r²SCAN-D4": 2.45, "B2GP-PLYP-D3(BJ)": 2.52, "CCSD(T)": 2.63}, "agreement": "They agree on its sign, and span 0.45 eV (21% of ωB97M-V's).", "of_which_eV": {"zero-point": -0.26, "spin–orbit": 0.0}, "dissociation_energy_of_Ti(MeCp)H3⁻_into_these_in_ωB97M-V_eV": 3.39}, {"ion pair": "e⁻ + Ti(MeCp)H3 → TiH3⁺ (rearranged) + MeCp⁻ + e⁻", "eV": {"ωB97M-V": 9.25, "PBE0-D3(BJ)": 9.35, "r²SCAN-D4": 9.65, "B2GP-PLYP-D3(BJ)": 9.52, "CCSD(T)": 9.87}, "agreement": "They agree on its sign, and span 0.62 eV (7% of ωB97M-V's).", "of_which_eV": {"zero-point": -0.15, "spin–orbit": 0.0}}]}, {"parts": [{"species": "Ti(MeCp)H2", "name": "dihydrido(methylcyclopentadienyl)titanium", "spins": {"Ti(MeCp)H2": "doublet", "Ti(MeCp)H2⁺": "triplet", "Ti(MeCp)H2⁻": "triplet"}, "in_ωB97M-V_eV": {"adiabatic ionisation energy, to Ti(MeCp)H2⁺ (rearranged)": 6.31, "adiabatic electron affinity": 0.95}, "notes": ["Ti(MeCp)H2⁺ has 1 new H–H contact at a bonding distance (0.78 Å).", "In the search's def2-SVP, the lowest form with the neutral's bonds is a singlet 0.9 eV higher, which may not be a minimum."]}, {"species": "H", "name": "hydrogen atom", "spins": {"H": "doublet", "H⁺": "singlet", "H⁻": "singlet"}, "in_ωB97M-V_eV": {"adiabatic ionisation energy": 13.45, "adiabatic electron affinity": 0.76}}], "thresholds": [{"bond dissociation energy at 0 K": "Ti(MeCp)H3 → Ti(MeCp)H2 + H", "eV": {"ωB97M-V": 2.31, "PBE0-D3(BJ)": 2.28, "r²SCAN-D4": 2.52, "B2GP-PLYP-D3(BJ)": 2.44, "CCSD(T)": 2.52}, "agreement": "They agree on its sign, and span 0.24 eV (10% of ωB97M-V's).", "of_which_eV": {"zero-point": -0.23, "spin–orbit": 0.0}}, {"dissociative ionisation": "e⁻ + Ti(MeCp)H3 → Ti(MeCp)H2⁺ (rearranged) + H + 2 e⁻", "eV": {"ωB97M-V": 8.62, "PBE0-D3(BJ)": 8.46, "r²SCAN-D4": 8.76, "B2GP-PLYP-D3(BJ)": 8.73, "CCSD(T)": 8.98}, "agreement": "They agree on its sign, and span 0.52 eV (6% of ωB97M-V's).", "of_which_eV": {"zero-point": -0.12, "spin–orbit": 0.0}, "dissociation_energy_of_Ti(MeCp)H3⁺_into_these_in_ωB97M-V_eV": 1.03}, {"dissociative ionisation": "e⁻ + Ti(MeCp)H3 → Ti(MeCp)H2 + H⁺ + 2 e⁻", "eV": {"ωB97M-V": 15.77, "PBE0-D3(BJ)": 15.92, "r²SCAN-D4": 16.12, "B2GP-PLYP-D3(BJ)": 16.02, "CCSD(T)": 16.12}, "agreement": "They agree on its sign, and span 0.35 eV (2% of ωB97M-V's).", "of_which_eV": {"zero-point": -0.23, "spin–orbit": 0.0}, "dissociation_energy_of_Ti(MeCp)H3⁺_into_these_in_ωB97M-V_eV": 8.18}, {"dissociative attachment": "e⁻ + Ti(MeCp)H3 → Ti(MeCp)H2⁻ + H", "eV": {"ωB97M-V": 1.36, "PBE0-D3(BJ)": 1.37, "r²SCAN-D4": 1.57, "B2GP-PLYP-D3(BJ)": 1.67, "CCSD(T)": 1.71}, "agreement": "They agree on its sign, and span 0.35 eV (26% of ωB97M-V's).", "of_which_eV": {"zero-point": -0.32, "spin–orbit": 0.0}, "dissociation_energy_of_Ti(MeCp)H3⁻_into_these_in_ωB97M-V_eV": 2.56}, {"dissociative attachment": "e⁻ + Ti(MeCp)H3 → Ti(MeCp)H2 + H⁻", "eV": {"ωB97M-V": 1.55, "PBE0-D3(BJ)": 1.7, "r²SCAN-D4": 1.84, "B2GP-PLYP-D3(BJ)": 1.93, "CCSD(T)": 1.79}, "agreement": "They agree on its sign, and span 0.38 eV (25% of ωB97M-V's).", "of_which_eV": {"zero-point": -0.23, "spin–orbit": 0.0}, "dissociation_energy_of_Ti(MeCp)H3⁻_into_these_in_ωB97M-V_eV": 2.76}, {"ion pair": "e⁻ + Ti(MeCp)H3 → Ti(MeCp)H2⁺ (rearranged) + H⁻ + e⁻", "eV": {"ωB97M-V": 7.86, "PBE0-D3(BJ)": 7.87, "r²SCAN-D4": 8.09, "B2GP-PLYP-D3(BJ)": 8.22, "CCSD(T)": 8.25}, "agreement": "They agree on its sign, and span 0.39 eV (5% of ωB97M-V's).", "of_which_eV": {"zero-point": -0.12, "spin–orbit": 0.0}}]}], "notes": ["In ωB97M-V the lowest dissociative ionisation here is e⁻ + Ti(MeCp)H3 → Ti(MeCp)H2⁺ (rearranged) + H + 2 e⁻, at 8.62 eV. It's the lowest in the other methods too.", "Of the thresholds given, the lowest whose ion keeps its own bonds is e⁻ + Ti(MeCp)H3 → TiH3 + MeCp⁺ + 2 e⁻, at 11.79 eV.", "In ωB97M-V the lowest dissociative attachment here is e⁻ + Ti(MeCp)H3 → Ti(MeCp)H2⁻ + H, at 1.36 eV. It's the lowest in the other methods too."]}, "structures": [{"species": "Ti(MeCp)H3", "spin": "singlet", "in_ωB97X-D3(BJ)": {"parts": [{"part": "Ti", "count": 1, "Hirshfeld_charge_e": 0.36}, {"part": "MeCp", "count": 1, "distances_Å": {"Ti–C": [2.316, 2.316, 2.323, 2.324, 2.324]}, "Hirshfeld_charge_e": 0.12}, {"part": "H", "count": 3, "distances_Å": {"Ti–H": 1.708}, "Hirshfeld_charge_e": -0.16}], "angles_degrees": {"H–Ti–H": [110], "H–Ti–MeCp": [108, 111]}, "zero_point_energy_eV": 3.581, "atoms_Å": "Ti 0.000 0.000 0.000; C 1.740 0.469 -1.467; C 1.711 1.495 -0.485; C 1.387 2.941 -0.723; C 2.001 0.895 0.770; C 2.191 -0.495 0.564; C 2.030 -0.759 -0.817; H 1.545 0.605 -2.530; H 0.942 3.397 0.173; H 0.680 3.053 -1.558; H 2.301 3.505 -0.973; H 2.040 1.417 1.725; H 2.379 -1.241 1.337; H 2.072 -1.741 -1.287; H -0.828 0.439 -1.428; H -0.515 0.981 1.299; H -0.292 -1.646 0.363"}}, {"species": "Ti(MeCp)H3⁺", "spin": "doublet", "⟨S²⟩_in_ωB97M-V": 0.76, "starts_relaxed": {"by the learned potential": 24, "by DFT": 3}, "in_ωB97X-D3(BJ)": {"parts": [{"part": "Ti", "count": 1, "Hirshfeld_charge_e": 0.55, "Hirshfeld_spin": 0.9}, {"part": "MeCp", "count": 1, "distances_Å": {"Ti–C": [2.343, 2.348, 2.383, 2.437, 2.441]}, "Hirshfeld_charge_e": 0.61, "Hirshfeld_spin": 0.12}, {"part": "H", "count": 1, "distances_Å": {"Ti–H": 2.311}, "Hirshfeld_charge_e": 0.1, "Hirshfeld_spin": 0.01}, {"part": "H", "count": 2, "distances_Å": {"Ti–H": 1.691}, "Hirshfeld_charge_e": -0.14, "Hirshfeld_spin": -0.01}], "angles_degrees": {"H–Ti–H": [100, 118, 142], "H–Ti–MeCp": [60, 106, 108]}, "zero_point_energy_eV": 3.677, "atoms_Å": "Ti 0.000 0.000 0.000; C -2.313 -0.396 0.071; C -1.775 -1.608 0.448; C -1.905 -2.288 1.772; C -0.992 -2.127 -0.673; C -1.025 -1.231 -1.710; C -1.955 -0.100 -1.358; H -2.963 0.229 0.685; H -0.915 -2.566 2.165; H -2.413 -1.644 2.502; H -2.487 -3.216 1.656; H -0.440 -3.068 -0.659; H -0.523 -1.344 -2.674; H -2.827 -0.046 -2.036; H -1.499 0.922 -1.498; H 1.323 -1.049 0.090; H -0.500 0.762 1.432"}}, {"species": "Ti(MeCp)H3⁻", "spin": "doublet", "⟨S²⟩_in_ωB97M-V": 0.76, "starts_relaxed": {"by the learned potential": 24, "by DFT": 3}, "in_ωB97X-D3(BJ)": {"parts": [{"part": "Ti", "count": 1, "Hirshfeld_charge_e": 0.07, "Hirshfeld_spin": 0.9}, {"part": "MeCp", "count": 1, "distances_Å": {"Ti–C": [2.351, 2.371, 2.379, 2.457, 2.471]}, "Hirshfeld_charge_e": -0.35, "Hirshfeld_spin": 0.08}, {"part": "H", "count": 2, "distances_Å": {"Ti–H": 1.793}, "Hirshfeld_charge_e": -0.23, "Hirshfeld_spin": 0.0}, {"part": "H", "count": 1, "distances_Å": {"Ti–H": 1.82}, "Hirshfeld_charge_e": -0.26, "Hirshfeld_spin": 0.01}], "angles_degrees": {"H–Ti–H": [99, 109], "H–Ti–MeCp": [108, 109, 131]}, "zero_point_energy_eV": 3.463, "atoms_Å": "Ti 0.000 0.000 0.000; C 2.182 0.655 0.684; C 2.428 -0.282 -0.361; C 3.133 -1.601 -0.219; C 1.892 0.262 -1.546; C 1.318 1.530 -1.242; C 1.521 1.788 0.138; H 2.436 0.502 1.735; H 2.757 -2.327 -0.956; H 2.958 -2.028 0.780; H 4.224 -1.493 -0.368; H 1.862 -0.235 -2.516; H 0.779 2.168 -1.944; H 1.180 2.664 0.690; H -0.890 -0.352 -1.516; H -1.375 0.686 0.976; H 0.257 -1.528 0.901"}}], "notes_on_the_results": {"doubts": ["ωB97M-V is 0.67 eV from CCSD(T) for e⁻ + Ti(MeCp)H3 → TiH3⁺ (rearranged) + MeCp + 2 e⁻ (and over 0.35 eV for 9 more thresholds), so the main value is unsure.", "CCSD(T) is unsure, since its triples move it by 0.77 eV for e⁻ + Ti(MeCp)H3 → TiH3⁺ (rearranged) + MeCp + 2 e⁻ (and over 0.6 eV for 3 more thresholds).", "The methods disagree on the spin of MeCp⁺: the singlet is lower in ωB97M-V, by up to 0.04 eV. The relaxed MeCp⁺ is taken as the triplet in every method."]}, "run_times": ["ωB97X-D3(BJ) relaxations of a neutral species, with its vibrations, and its single points in four functionals and with spin–orbit coupling, and its ions at that structure, its Hartree–Fock orbitals and its dipole in small fields, in PySCF, 2 runs (16 to 17 atoms): 604 to 1,434 s each on 8 vCPUs (AMD EPYC).", "CCSD(T) in a quadruple-zeta basis, in PySCF, 11 runs (16 to 17 atoms): 477 to 7,357 s each on 16 vCPUs (AMD EPYC, Intel Xeon).", "search over the ions' shapes, conformers and spins, with the learned potential OrbMol-v2, 4 runs (4 to 17 atoms): 29 to 146 s each on 4 vCPUs (AMD EPYC).", "ωB97X-D3(BJ) relaxations of a cation, with its vibrations, and its single points in four functionals and with spin–orbit coupling, in PySCF, 2 runs (16 to 17 atoms): 877 to 1,736 s each on 8 vCPUs (AMD EPYC).", "ωB97X-D3(BJ) relaxations of an anion, with its vibrations, and its single points in four functionals and with spin–orbit coupling, in PySCF, 2 runs (16 to 17 atoms): 1,920 to 2,245 s each on 8 vCPUs (AMD EPYC).", "CCSD(T) in a quadruple-zeta basis, in PySCF, with no result as it ran out of memory: 2,195 s on 16 vCPUs (AMD EPYC).", "CCSD(T) in a quadruple-zeta basis, in PySCF (17 atoms): 3,885 s on 32 vCPUs (AMD EPYC).", "ωB97X-D3(BJ) relaxations of a neutral species, with its vibrations, and its single points in four functionals and with spin–orbit coupling, and its ions at that structure, its Hartree–Fock orbitals and its dipole in small fields, in PySCF, 3 runs (1 to 13 atoms): 6 to 669 s each on 4 vCPUs (AMD EPYC).", "CCSD(T) in a quadruple-zeta basis, in PySCF, 6 runs (1 to 4 atoms): 4 to 68 s each on 4 vCPUs (AMD EPYC).", "ωB97X-D3(BJ) relaxations of a cation, with its vibrations, and its single points in four functionals and with spin–orbit coupling, in PySCF, 3 runs (1 to 13 atoms): 4 to 481 s each on 4 vCPUs (AMD EPYC).", "ωB97X-D3(BJ) relaxations of an anion, with its vibrations, and its single points in four functionals and with spin–orbit coupling, in PySCF, 3 runs (1 to 13 atoms): 4 to 534 s each on 4 vCPUs (AMD EPYC).", "CCSD(T) in a quadruple-zeta basis, in PySCF, 6 runs (13 atoms): 183 to 767 s each on 8 vCPUs (AMD EPYC)."]}